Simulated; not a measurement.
{"formula": "ZnSe", "space_group": "F-43m", "property": "a U for most anions' p and metals' d shells, and the gap", "method": {"name": "ACBN0, starting from the crystal as relaxed in r²SCAN", "program": "Octopus 16.4; Quantum ESPRESSO 7.5", "run_in": "PBEsol+U by ACBN0", "as_run": ["Octopus calculated a U, less its J, for each shell below, from its own orbitals and occupations by ACBN0, self-consistently in PBEsol, without spin or spin–orbit coupling and with no atom moved."], "by_quantity": ["band gap: PBEsol with ACBN0's U's"], "in_general": "ACBN0 gives most anions' p shells and most metals' filled or filling d shells a U, from their Hartree–Fock energy, self-consistently in PBEsol without spin–orbit coupling. Its orbitals aren't orthogonalised, which can change gaps by 1 eV. A magnet starts from its ground state's order, and its orbitals' states aren't searched. On 67 crystals, four magnetic, our tests missed measured gaps by 0.5 eV on average, and by up to 2.4. Octopus calculates the U's and the bands, and Quantum ESPRESSO checks the gap with the same U's. Our own scripts read the gaps from them."}, "notes": ["Octopus calculated a U, less its J, for each shell below, from its own orbitals and occupations by ACBN0, self-consistently in PBEsol, without spin or spin–orbit coupling and with no atom moved.", "Hubbard U: Zn 3d 17.18 and Se 4p 4.51 eV. No other shell gets one. A state counts towards a U by its share on that shell, so the U is smaller, often by half, where the shell's band mixes with another.", "The band edges were sought on the k-mesh, and at the ground state's own edges and nearest valleys."], "values": {"band_gap_by_ACBN0_in_eV": 2.53, "mean_U_of_the_most_electronegative_anion's_p_shell_by_ACBN0_in_eV": 4.5}, "structure": {"cell": {"a": 5.666}, "sites": [["Zn", "4a", 0, 0, 0], ["Se", "4c", 0.25, 0.25, 0.25]], "relaxed_in": "r²SCAN", "starting_structure": "a measured one from the Crystallography Open Database"}, "notes_on_the_results": {"notes": ["Band gap: those U's give 2.53 eV (Quantum ESPRESSO, which checks it, gives 2.57 eV). It is direct. In plain PBEsol, on the same structure, the gap is 1.16 eV."]}, "run_times": {"this_calculation": ["Octopus, PBEsol ACBN0 self-consistent DFT+U ground state with a second run without U (2 atoms, 4×4×4 k-mesh, 24×24×24 real-space grid): 92 s on 16 vCPUs (AMD EPYC)."]}}